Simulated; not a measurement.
{"formula": "Fe3Sn2", "space_group": "R-3m", "property": "relaxed structure and ground state", "method": {"name": "r²SCAN+rVV10", "program": "dft", "spin_orbit_shift_from": {"band gap": "r²SCAN+rVV10+SOC", "formation energy": "r²SCAN+rVV10+SOC"}, "in_general": "The crystal is relaxed with density functional theory in a plane-wave PAW code, using r²SCAN+rVV10, with spin. That is r²SCAN, a meta-GGA functional, with the nonlocal rVV10 term for dispersion forces. DFT starts from a learned potential's guess (PET-MAD or PET-OMat) where that lies near the starting structure, and from the starting structure too where the guess goes far. A few collinear magnetic orders are tried wherever a moment survives, and the relaxation keeps the starting symmetry unless such an order lowers it. All this is at 0 K, for perfectly ordered crystals, without zero-point energy, spin–orbit coupling or a Hubbard U.", "caveats": ["In our tests, without rVV10, r²SCAN made most magnetic metals' net moments too large, a few by over half. A weak moment can be several times too large, and even a large one may not be real.", "r²SCAN puts the magnetic metals Cr, Fe and Co too low in energy beside many of their compounds, so one that has been made can seem unstable, most of all where that element is among its competing phases. In our tests, the formation energies of CoSb, Co₂P, Zr₂Co, HfCo₂, FeGe, FeSi and Cr₃Si lay about 0.1 to 0.2 eV per atom above measured ones, but those of Pt's alloys with Cr or Fe (CrPt₃, FePt, FePt₃ and Fe₃Pt) lay about as far below."]}, "notes": ["r²SCAN puts the magnetic metals Cr, Fe and Co too low in energy beside many of their compounds, so one that has been made can seem unstable, most of all where that element is among its competing phases. In our tests, the formation energies of CoSb, Co₂P, Zr₂Co, HfCo₂, FeGe, FeSi and Cr₃Si lay about 0.1 to 0.2 eV per atom above measured ones, but those of Pt's alloys with Cr or Fe (CrPt₃, FePt, FePt₃ and Fe₃Pt) lay about as far below.", "In our tests, without rVV10, r²SCAN made most magnetic metals' net moments too large, a few by over half. A weak moment can be several times too large, and even a large one may not be real."], "values": {"volume_Å3_per_atom": 16.12, "density_g_per_cm3": 8.34, "formation_energy_eV_per_atom": 0.042, "cohesive_energy_eV_per_atom": 4.3, "band_gap_eV": 0.0, "formation_energy_with_spin_orbit_eV_per_atom": 0.043, "band_gap_with_spin_orbit_eV": 0.0, "magnetic_order": "ferromagnetic", "net_spin_moment_μB_per_formula_unit": 7.19, "largest_atomic_spin_moment_μB": 2.59}, "structure": {"cell": {"a": 5.315, "c": 19.768}, "sites": [["Fe", "18h", 0.1603, 0.8397, 0.4476], ["Sn", "6c", 0, 0, 0.1027], ["Sn", "6c", 0, 0, 0.3303]], "relaxed_in": "r²SCAN+rVV10", "starting_structure": "a calculated one from the Materials Project", "before_relaxation": {"space_group": "R-3m", "cell": {"a": 5.327, "c": 20.003}, "sites": [["Fe", "18h", 0.1595, 0.8405, 0.4469], ["Sn", "6c", 0, 0, 0.1046], ["Sn", "6c", 0, 0, 0.3303]]}}, "notes_on_the_results": {"notes": ["Relaxed Fe₃Sn₂: space group R-3m, 10 atoms in the primitive cell, 16.12 Å³ per atom, 8.34 g/cm³", "Neighbours: Fe has 6 Fe (2 at 2.54, 2 at 2.56 and 2 at 2.76 Å) and 5 Sn at 2.67 to 2.80 Å. Sn1 has 9 Fe (6 at 2.67 and 3 at 2.80 Å). Sn2 has 6 Fe (3 at 2.72 and 3 at 2.75 Å) and 3 Sn at 3.07 Å.", "Formation energy: 0.042 eV per atom, from ferromagnetic bcc Fe (space group Im-3m) and grey Sn (space group Fd-3m).", "Magnetism: ferromagnetic, with a net moment of 7.19 μB per formula unit (μ₀M = 1.040 T). The moments within atomic spheres, whose radii are about 0.4 of each atom's shortest bond and so grow with it, are Fe 2.59, Sn1 −0.11, Sn2 −0.08 μB.", "This is the lowest state found from 11 collinear starts. On the structure relaxed from parallel spins, rougher runs with fewer k-points give the states these energies in meV per Fe, by the share of Fe–Fe pairs that are opposed: parallel, 0; none at 2.55 Å, none at 2.75 Å and all at 4.52 Å, +12.3; none at 2.55 Å, 2/3 at 2.75 Å and 1/3 at 4.52 Å, +95; none at 2.55 Å, 2/3 at 2.75 Å and 2/3 at 4.52 Å, +99. With each relaxed and with the full k-points, the best other state lies 10.9 meV per Fe higher. The list leaves out further states, from +145 up.", "Band gap (r²SCAN+rVV10): none, so it is a metal. The density of states at the Fermi level, averaged over about 0.1 eV, is 0.57 per eV per atom. Its spin polarisation is 26%, in favour of the minority spin.", "In r²SCAN+rVV10 it is a metal with spin–orbit coupling and without it. The coupling hardly changes the density of states at the Fermi level.", "Spin moments in μB with the coupling (and without it, on the same k-mesh), started from the ground state's own along c: Fe 2.57 (2.58), net 7.14 (7.14) per formula unit. Orbital moments aren't counted.", "In r²SCAN+rVV10 the coupling raises the formation energy by 0.001 eV per atom, to 0.043."]}, "run_times": {"this_calculation": ["r²SCAN+rVV10 single point, 6 runs (10 atoms): from 15 s (108 k-points, spin-polarised) to 40 s (245 k-points, spin-polarised, light settings) on 4 vCPUs (Intel Xeon), summing to 2.8 min.", "r²SCAN+rVV10 single point, 11 runs (spin-polarised): from 6 s (20 atoms, 121 k-points, light settings) to 19 s (10 atoms, 784 k-points) on 16 vCPUs, summing to 2.3 min.", "r²SCAN+rVV10 relaxation, 5 runs (spin-polarised): from 17 s (10 atoms, 675 k-points, 4 steps) to 3.4 min (10 atoms, 245 k-points, 6 steps) on 16 vCPUs, summing to 5.8 min.", "r²SCAN+rVV10 single point with band energies (10 atoms, 784 k-points, bands at 165 k-points, spin-polarised): 27 s on 16 vCPUs (AMD EPYC).", "r²SCAN+rVV10 single point with density of states (10 atoms, 196 k-points, 1,568-point k-mesh for the density of states, spin-polarised): 10 s on 16 vCPUs (AMD EPYC).", "r²SCAN+rVV10+SOC single point with density of states (10 atoms, 196 k-points, 1,568-point k-mesh for the density of states): 4.2 min on 16 vCPUs (Intel Xeon).", "Together these used 3.6 vCPU-hours."]}}